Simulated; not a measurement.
{"formula": "V2OF5", "space_group": "P1", "property": "magnetic ground state among collinear orders", "method": {"name": "r²SCAN+U (U = 1 eV on V)", "program": "dft", "known_error": "On oxides and halides with a U in our tests, it told rightly whether a magnet has a net moment or is an antiferromagnet in 158 of 184, missed measured ordered moments by 0.3 μB on average, and gave an order to 10 of 11 that really have none. Its competing phases and elements may have used any of our builds. Put on one zero, their energies agreed within 0.13 meV per atom in nine of ten, but about one magnetic run in fifty ended in another state."}, "notes": ["The moments are spins alone, and a site's is that within a sphere whose radius is about 0.4 of its atom's shortest bond.", "A label such as V1 counts that element's sites, in the structure's order.", "In our tests on five chlorides and bromides, the gap in r²SCAN with a U was up to 1.5 eV too narrow. We have tested no fluoride, whose gap may be several eV too narrow."], "caution": "Some of these results are doubtful; see the notes after them.", "values": {"magnetic_order": "ferromagnetic", "kind_of_order_is_decided_in_this_method": true, "net_moment_μB_per_formula_unit": 3.0, "magnetisation_T": 0.35, "site_moments_μB": {"V1": 0.88, "V2": 1.43, "V3": 0.88, "V4": 1.43, "V5": 0.91, "V6": 1.45, "V7": 0.9, "V8": 1.44, "O1": -0.18, "O2": -0.19, "O3": -0.19, "O4": -0.18}, "list_of_orders": [{"order": "parallel spins", "energy_meV_per_magnetic_atom": 0}, {"order": "spins opposed in none of the V2–V7 pairs at 3.48 Å, none of the V3–V6 pairs at 3.49 Å, none of the V1–V8 pairs at 3.49 Å, none of the V6–V7 pairs at 3.68 Å, none of the V5–V8 pairs at 3.70 Å, all of the V1–V3 pairs at 3.70 Å and none of the V2–V4 pairs at 3.71 Å", "energy_meV_per_magnetic_atom": 0.4}, {"order": "spins opposed in none of the V2–V7 pairs at 3.48 Å, none of the V3–V6 pairs at 3.49 Å, none of the V1–V8 pairs at 3.49 Å, none of the V6–V7 pairs at 3.68 Å, none of the V5–V8 pairs at 3.70 Å, none of the V1–V3 pairs at 3.70 Å and all of the V2–V4 pairs at 3.71 Å", "energy_meV_per_magnetic_atom": 0.4}, {"order": "spins opposed in none of the V2–V7 pairs at 3.48 Å, none of the V3–V6 pairs at 3.49 Å, none of the V1–V8 pairs at 3.49 Å, none of the V6–V7 pairs at 3.68 Å, none of the V5–V8 pairs at 3.70 Å, all of the V1–V3 pairs at 3.70 Å and all of the V2–V4 pairs at 3.71 Å", "energy_meV_per_magnetic_atom": 0.9}, {"order": "spins opposed in all of the V2–V7 pairs at 3.48 Å, all of the V3–V6 pairs at 3.49 Å, all of the V1–V8 pairs at 3.49 Å, all of the V6–V7 pairs at 3.68 Å, all of the V5–V8 pairs at 3.70 Å, all of the V1–V3 pairs at 3.70 Å and all of the V2–V4 pairs at 3.71 Å", "energy_meV_per_magnetic_atom": 66}]}, "structure": {"cell": {"a": 5.123, "b": 5.294, "c": 17.08, "alpha": 88.61, "beta": 81.42, "gamma": 61.59}, "sites": [["V", "1a", 0, 0, 0], ["V", "1a", 0.0113, 0.5441, 0.4957], ["V", "1a", 0.2596, 0.3679, 0.129], ["V", "1a", 0.2721, 0.9174, 0.6262], ["V", "1a", 0.5055, 0.2656, 0.7483], ["V", "1a", 0.5076, 0.7785, 0.2476], ["V", "1a", 0.7623, 0.133, 0.3773], ["V", "1a", 0.7674, 0.6521, 0.8778], ["O", "1a", 0.299, 0.0955, 0.1828], ["O", "1a", 0.3678, 0.0836, 0.7085], ["O", "1a", 0.7998, 0.8631, 0.4329], ["O", "1a", 0.859, 0.8189, 0.9625], ["F", "1a", 0.1863, 0.2352, 0.0354], ["F", "1a", 0.1938, 0.4393, 0.8391], ["F", "1a", 0.1927, 0.9511, 0.3363], ["F", "1a", 0.1888, 0.7467, 0.5359], ["F", "1a", 0.2531, 0.2153, 0.5592], ["F", "1a", 0.2347, 0.7106, 0.0671], ["F", "1a", 0.293, 0.6067, 0.689], ["F", "1a", 0.3258, 0.568, 0.2134], ["F", "1a", 0.3317, 0.3768, 0.4076], ["F", "1a", 0.3461, 0.8655, 0.9145], ["F", "1a", 0.6855, 0.4854, 0.7877], ["F", "1a", 0.6887, 0.2001, 0.0886], ["F", "1a", 0.696, 0.6906, 0.5857], ["F", "1a", 0.6927, 0.9896, 0.2836], ["F", "1a", 0.7464, 0.9652, 0.8138], ["F", "1a", 0.7393, 0.4555, 0.3122], ["F", "1a", 0.7935, 0.3375, 0.9384], ["F", "1a", 0.8307, 0.3335, 0.4602], ["F", "1a", 0.8306, 0.6119, 0.1594], ["F", "1a", 0.8516, 0.1312, 0.6625]], "relaxed_in": "r²SCAN+U (U = 1 eV on V)", "starting_structure": "a calculated one from the Materials Project"}, "ground_state": {"method": "r²SCAN+U", "program": "dft", "energy_above_hull_meV_per_atom": 0}, "notes_on_the_results": {"notes": ["By their coarse meshes of k-points, the list's energies can be several meV off.", "The pairs that O or F bridges at over 140° are V–O–V at 3.49 Å (155 to 158°); and V–F–V at 3.73 Å (142 to 154°) and 3.82 Å (149 to 150°).", "This is the lowest state found from 54 collinear starts. The list's distances and energies, per V, are from rougher runs with fewer k-points, on the structure relaxed from parallel spins. An order that turns over less often, as with two layers up and two down, or unevenly, as with one spin in four, lies closer to parallel spins, at +0.4 meV per V in the rougher runs, but isn't counted as the best other state. The list leaves out further states, from +1.1 up.", "The electrons with a U may settle in several states, and this is the lowest that a search found in this cell."]}}